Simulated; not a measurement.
{"formula": "ZnIBr", "space_group": "Ima2", "property": "effective masses", "method": {"name": "r²SCAN+rVV10 without spin–orbit coupling or phonons, as the bare bands' conductivity masses, averaged over each edge's carriers at 300 K", "program": "The DFT code and BoltzTraP2 26.3.1", "known_error": "In our tests against HSE06 with spin–orbit coupling, r²SCAN's mean masses were 8% off for the electrons of 12 semiconductors and 13% off for the holes of nine, which were mostly too light."}, "notes": ["A carrier's mass is the harmonic mean over directions.", "The distance to the next band is the least at one k-point, among the states within 0.1 eV of the edge.", "Spin–orbit coupling on its heavy atoms can change the masses markedly.", "Coordinates of k are in the reciprocal axes of the conventional cell.", "The remaining notes are on the crystal's structure and ground state.", "The gap of a halide in r²SCAN+rVV10 is typically 25 to 35% too narrow, by our tests.", "With spin–orbit coupling a gap in r²SCAN+rVV10 is usually too narrow, so it needn't be nearer the real one than the gap without."], "caution": "Some of these results are doubtful; see the notes after them.", "values": {"electron_mass_mₑ": 0.61, "electron_masses_by_direction_mₑ": {"along a": 0.47, "along b": 0.66, "along c": 0.78}, "electron_density_of_states_mass_mₑ": 0.6, "effective_density_of_conduction_states_at_300_K_per_cm3": 1.2e+19, "conduction_bottom_at": "zone-boundary point k = (0, 0, 1)", "distance_to_the_next_conduction_band_eV": 0.97, "hole_mass_mₑ": 1.4, "hole_masses_by_direction_mₑ": {"along b": 1.1, "along c": 1.6, "along a": 1.7}, "hole_density_of_states_mass_mₑ": 1.9, "effective_density_of_valence_states_at_300_K_per_cm3": 6.5e+19, "valence_top_at": "Γ", "distance_to_the_next_valence_band_eV": 0.04}, "structure": {"cell": {"a": 6.373, "b": 5.994, "c": 10.757}, "sites": [["Zn", "4a", 0, 0, 0], ["I", "4b", 0.25, 0.2476, 0.3695], ["Br", "4b", 0.25, 0.7175, 0.6219]], "relaxed_in": "r²SCAN+rVV10", "starting_structure": "a calculated one from the Alexandria database"}, "ground_state": {"method": "r²SCAN+rVV10", "program": "dft", "energy_above_hull_meV_per_atom": 31, "magnetic_order": "none"}, "notes_on_the_results": {"notes": ["HSE06 puts the conduction bottom at Γ, so the electrons' masses may differ from these.", "The remaining notes are on the crystal's structure and ground state.", "The crystal's relaxation began in space group C2 with 6 atoms in the primitive cell, and ended within 0.03 Å of the higher symmetry of space group Ima2."]}, "run_times": {"this_property": ["r²SCAN+rVV10 single point with band energies (6 atoms, 48 k-points, bands at 75 k-points): 29 s on 4 vCPUs (Intel Xeon).", "r²SCAN+rVV10 single point with band energies, 4 runs (6 atoms, 48 k-points): from 10 s (bands at 290 k-points) to 20 s (bands at 320 k-points) on 16 vCPUs, summing to 62 s.", "BoltzTraP2, band interpolation and Boltzmann transport (6 atoms, 4 bands, 589 irreducible k-points): 8 s on 4 vCPUs (AMD EPYC).", "Together these used 19 vCPU-minutes."]}}